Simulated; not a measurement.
{"formula": "Fe2CoAl", "space_group": "Immm", "property": "magnetic ground state among collinear orders", "method": {"name": "r²SCAN", "program": "dft", "known_error": "On metals of V to Ni other than oxides and halides in our tests, it told rightly whether a magnet has a net moment or is an antiferromagnet in 82 of 96, made strong magnets' net moments 14% too large on average, and gave moments to 13 of 22 that have no magnetic order. Its competing phases and elements may have used one too. Put on one zero, their energies agreed within 0.13 meV per atom in nine of ten, but about one magnetic run in fifty ended in another state."}, "notes": ["The moments are spins alone, and a site's is that within a sphere whose radius is about 0.4 of its atom's shortest bond.", "Moments that are too large can reverse the polarisation's sign, as they do in iron.", "r²SCAN puts the magnetic metals Cr, Fe and Co too low in energy beside many of their compounds, so one that has been made can seem unstable, most of all where that element is among its competing phases.", "In our tests r²SCAN made most magnetic metals' net moments too large, a few by over half. A weak moment can be several times too large, and even a large one may not be real."], "caution": "Some of these results are doubtful; see the notes after them.", "values": {"magnetic_order": "ferromagnetic", "kind_of_order_is_decided_in_this_method": true, "net_moment_μB_per_formula_unit": 6.43, "magnetisation_T": 1.58, "site_moments_μB": {"Fe": 2.7, "Co": 1.55, "Al": -0.11}, "spin_polarisation_at_fermi_level_percent": -40, "list_of_orders": [{"order": "parallel spins", "energy_meV_per_magnetic_atom": 0}, {"order": "spins opposed in none of the Co–Fe pairs at 2.42 Å, half of the Fe–Fe pairs at 2.48 Å and all at 4.27 Å", "energy_meV_per_magnetic_atom": 112}, {"order": "spins opposed in none of the Co–Fe pairs at 2.42 Å, half of the Fe–Fe pairs at 2.48 Å and none at 4.27 Å", "energy_meV_per_magnetic_atom": 118}]}, "structure": {"cell": {"a": 2.912, "b": 3.996, "c": 8.152}, "sites": [["Fe", "4i", 0, 0, 0.2376], ["Co", "2b", 0, 0.5, 0.5], ["Al", "2d", 0.5, 0, 0.5]], "relaxed_in": "r²SCAN", "starting_structure": "a calculated one from the Alexandria database"}, "ground_state": {"method": "r²SCAN", "program": "dft", "energy_above_hull_meV_per_atom": 51}, "notes_on_the_results": {"notes": ["By their coarse meshes of k-points, the list's energies can be several meV off.", "The polarisation is averaged over about 0.1 eV, and is negative since it favours the minority spin.", "This is the lowest state found from 14 collinear starts. The list's distances and energies, per Fe or Co atom, are from rougher runs with fewer k-points, on the structure relaxed from parallel spins. With the two compared states relaxed and with the full k-points, the best other state lies 97 meV per Fe or Co atom higher. The list leaves out further states, from +144 up."]}}